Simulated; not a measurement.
{"formula": "Pt2VAl", "space_group": "P4/mmm", "property": "magnetic ground state among collinear orders", "method": {"name": "r²SCAN", "program": "dft", "known_error": "On metals of V to Ni other than oxides and halides in our tests, it told rightly whether a magnet has a net moment or is an antiferromagnet in 82 of 96, made strong magnets' net moments 14% too large on average, and gave moments to 13 of 22 that have no magnetic order. Its competing phases and elements may have used any of our builds. Put on one zero, their energies agreed within 0.13 meV per atom in nine of ten, but about one magnetic run in fifty ended in another state."}, "notes": ["The moments are spins alone, and a site's is that within a sphere whose radius is about 0.4 of its atom's shortest bond.", "The values with spin–orbit coupling rest on a further run, with no atom moved and the spins started along c. All the others leave it out.", "Plain r²SCAN's moments in the antiferromagnetic metals that we tested were about right where the measured ones are large, but 1 to 2 μB too high where those are about 2 μB or less. Plain r²SCAN also gives moments, small or large, to many metals that have no magnetic order."], "caution": "Some of these results are doubtful; see the notes after them.", "structure": {"cell": {"a": 2.818, "c": 7.279}, "sites": [["Pt", "2g", 0, 0, 0.2686], ["V", "1c", 0.5, 0.5, 0], ["Al", "1d", 0.5, 0.5, 0.5]], "relaxed_in": "r²SCAN", "starting_structure": "a calculated one from the Alexandria database"}, "values": {"magnetic_order": "antiferromagnetic", "kind_of_order_is_decided_in_this_method": true, "net_moment_μB_per_formula_unit": 0.0, "site_moments_μB": {"V": [1.84, -1.84]}, "with_spin_orbit": {"sizes_of_spin_moments_μB": {"V": 1.84}}, "without_it_on_the_same_k_points": {"sizes_of_spin_moments_μB": {"V": 1.84}}, "list_of_orders": [{"order": "the ground state's order (spins opposed in all of the V–V pairs at 2.85 Å, none at 4.03 Å and none at 7.17 Å)", "energy_meV_per_magnetic_atom": -214}, {"order": "spins opposed in all of the V–V pairs at 2.85 Å, none at 4.03 Å and half at 7.17 Å", "energy_meV_per_magnetic_atom": -205}, {"order": "spins opposed in all of the V–V pairs at 2.85 Å, none at 4.03 Å and all at 7.17 Å", "energy_meV_per_magnetic_atom": -199}, {"order": "spins opposed in half of the V–V pairs at 2.85 Å, all at 4.03 Å and none at 7.17 Å", "energy_meV_per_magnetic_atom": -129}, {"order": "parallel spins", "energy_meV_per_magnetic_atom": 0}]}, "ground_state": {"method": "r²SCAN", "program": "dft", "energy_above_hull_meV_per_atom": 31}, "notes_on_the_results": {"notes": ["By their coarse meshes of k-points, the list's energies can be several meV off.", "Spins are opposed in all of the V–V pairs at 2.82 Å and in none at 3.99 Å. The spins form alternating (110) layers, 2.0 Å apart.", "This is the lowest state found from ten collinear starts. The list's distances and energies, per V, are from rougher runs with fewer k-points, on the structure relaxed from parallel spins. With the two compared states relaxed and with the full k-points, this state lies 235 meV per V below parallel spins. The list leaves out further states, from −117 up."]}}